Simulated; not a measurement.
{"material": "amorphous B₀.₇La₀.₃O₁.₀₉N₀.₂₇ on GaN", "family": "amorphous insulators on GaN and silicon carbide", "design": {"channel": "GaN", "host": "B", "guest": "La", "share": 0.3, "nitrogen": 0.2}, "what": "one cell of amorphous B₀.₇La₀.₃O₁.₀₉N₀.₂₇", "formula": "La15B35N14O54", "method": "Quenched from the melt with the learned potential PET-MAD, which also gave the vibrations, and relaxed with its cell in r²SCAN (our DFT code). The gap with vibrations is from one snapshot, so its difference from the gap at rest is noisy. A gap is at Γ. It passes over one filled level for every 20 anions, and up to as many empty ones that are spread over fewer than ten atoms. The optical permittivity is from r²SCAN in VASP.", "check_against_measurements": {"summary": "Barriers for holes were compared with 18 photoemission values from three groups, mostly of simple oxides on GaN. A change of insulator within one group's values was 0.63 eV off, against 1.03 eV for predicting no change, but among the metal oxides alone it was hardly better than predicting no change. Barriers for electrons failed the same check (1.6 eV off, no better than no change), and oxynitrides, the interface's own dipole and the other properties are unchecked.", "properties": {"barrier for holes": {"bar": "missed, with an error in a change of 0.63 eV, where 0.5 was allowed and predicting no change gives 1.03", "least_change_taken_as_resolved": "0.65 eV"}}, "failed": {"barrier for electrons": "an error in a change of 1.63 eV, against a bar of 0.50 and 1.60 for predicting no change"}}, "caveats": ["The hybrid's gaps of these glasses can miss those of real films by about 2 eV either way. Silica's is 9.9 eV against a measured 8.9 (Afanas'ev and Stesmans, 2000), and MgO's barriers on GaN are 2.3 eV for holes and 0.1 for electrons, against a measured 1.2 and 2.8 (Supardan and colleagues, 2019)."], "caution": "Some of these results are doubtful; see the notes after them.", "quench_ps": 14.7, "partly_crystallised": false, "density_g_cm3": 3.847, "optical_permittivity_zz": 3.222, "gap_ev": {"r2scan": 4.285, "hse06": 5.333, "dielectric_dependent_pbe0": 6.606, "dielectric_dependent_pbe0_with_vibrations": 6.227}, "cations": {"B": {"anions_around": 2.914, "median_bond_angstrom": 1.399}, "La": {"anions_around": 7.533, "median_bond_angstrom": 2.542}}, "largest_force_left_ev_angstrom": 0.081, "structure_from_learned_potential": {"lattice_angstrom": [[11.546, 0.0, 0.0], [0.0, 11.546, 0.0], [0.0, 0.0, 11.546]], "sites_fractional": [["O", 0.2185, 0.6664, 0.5409], ["La", 0.1367, 0.8885, 0.8552], ["O", 0.0242, 0.6911, 0.3911], ["O", 0.6384, 0.136, 0.5737], ["O", 0.3744, 0.3053, 0.3401], ["N", 0.4781, 0.5351, 0.0576], ["B", 0.3597, 0.5332, 0.0897], ["B", 0.945, 0.2597, 0.8256], ["La", 0.6847, 0.2302, 0.985], ["O", 0.0345, 0.4891, 0.4066], ["O", 0.6612, 0.7032, 0.2425], ["B", 0.055, 0.7396, 0.1468], ["B", 0.7527, 0.4602, 0.1484], ["O", 0.9796, 0.4697, 0.976], ["B", 0.8151, 0.9539, 0.971], ["B", 0.3586, 0.591, 0.3061], ["B", 0.3002, 0.6065, 0.5832], ["B", 0.2468, 0.8662, 0.1656], ["B", 0.108, 0.0121, 0.583], ["O", 0.4535, 0.9194, 0.6769], ["O", 0.497, 0.8203, 0.1185], ["O", 0.3566, 0.7024, 0.3389], ["B", 0.6613, 0.4126, 0.3335], ["O", 0.5575, 0.964, 0.5043], ["B", 0.586, 0.2056, 0.6505], ["O", 0.2207, 0.0521, 0.0153], ["La", 0.1961, 0.8313, 0.4169], ["B", 0.635, 0.0722, 0.2476], ["B", 0.6466, 0.0144, 0.5705], ["O", 0.5582, 0.3779, 0.2819], ["N", 0.8179, 0.2632, 0.8221], ["O", 0.7575, 0.4288, 0.6857], ["La", 0.9267, 0.5565, 0.7617], ["O", 0.1385, 0.8245, 0.2001], ["B", 0.0709, 0.3526, 0.6546], ["B", 0.0716, 0.3829, 0.4546], ["O", 0.0087, 0.207, 0.907], ["O", 0.87, 0.9171, 0.389], ["N", 0.4618, 0.3576, 0.8543], ["La", 0.3919, 0.589, 0.8444], ["B", 0.9291, 0.7079, 0.3158], ["B", 0.4228, 0.3119, 0.9612], ["N", 0.8849, 0.0736, 0.2415], ["O", 0.4449, 0.784, 0.9278], ["O", 0.6447, 0.7172, 0.4475], ["N", 0.1309, 0.3858, 0.5633], ["N", 0.3829, 0.5396, 0.6266], ["O", 0.3032, 0.0494, 0.8279], ["O", 0.5688, 0.1786, 0.773], ["B", 0.3187, 0.0624, 0.9483], ["La", 0.3396, 0.3388, 0.5546], ["O", 0.1233, 0.2819, 0.1171], ["O", 0.9459, 0.7414, 0.2079], ["O", 0.5893, 0.6213, 0.7903], ["O", 0.102, 0.6217, 0.1481], ["O", 0.3198, 0.2649, 0.9863], ["N", 0.0066, 0.334, 0.745], ["La", 0.6507, 0.6858, 0.036], ["La", 0.86, 0.8174, 0.557], ["B", 0.8175, 0.1611, 0.1921], ["La", 0.3536, 0.1542, 0.1737], ["O", 0.2753, 0.2132, 0.7009], ["La", 0.0285, 0.1052, 0.0828], ["N", 0.9395, 0.9567, 0.9409], ["O", 0.8285, 0.6074, 0.9367], ["B", 0.0871, 0.1804, 0.4338], ["O", 0.0276, 0.7824, 0.029], ["O", 0.7555, 0.6824, 0.6881], ["O", 0.8271, 0.679, 0.369], ["O", 0.1571, 0.0386, 0.6936], ["O", 0.4222, 0.5063, 0.3691], ["O", 0.7582, 0.4214, 0.2614], ["O", 0.1435, 0.5426, 0.7857], ["La", 0.5484, 0.9511, 0.8422], ["O", 0.6712, 0.4391, 0.4437], ["B", 0.4128, 0.8117, 0.0381], ["B", 0.933, 0.8498, 0.007], ["B", 0.5087, 0.2958, 0.7639], ["B", 0.8884, 0.5367, 0.0065], ["N", 0.6718, 0.4422, 0.0618], ["O", 0.8628, 0.2438, 0.1173], ["B", 0.6762, 0.7028, 0.7761], ["B", 0.4555, 0.9253, 0.5618], ["O", 0.6993, 0.986, 0.2999], ["B", 0.7816, 0.3425, 0.7465], ["O", 0.6941, 0.1631, 0.1941], ["B", 0.2092, 0.5796, 0.121], ["O", 0.5196, 0.0641, 0.2449], ["N", 0.5291, 0.3157, 0.6408], ["O", 0.9596, 0.6059, 0.5663], ["B", 0.8248, 0.9899, 0.3113], ["La", 0.6037, 0.5498, 0.5845], ["O", 0.8146, 0.8454, 0.0375], ["B", 0.1443, 0.6604, 0.7853], ["O", 0.725, 0.0254, 0.9586], ["N", 0.2586, 0.5392, 0.0121], ["La", 0.003, 0.3999, 0.2059], ["O", 0.4275, 0.0591, 0.9933], ["O", 0.0624, 0.9042, 0.5773], ["La", 0.5089, 0.8507, 0.32], ["O", 0.0411, 0.7239, 0.7796], ["B", 0.4485, 0.3945, 0.3261], ["O", 0.7263, 0.9544, 0.6262], ["O", 0.3706, 0.8945, 0.4866], ["O", 0.2427, 0.7257, 0.8005], ["B", 0.2473, 0.1089, 0.7361], ["N", 0.0573, 0.2823, 0.3845], ["B", 0.0086, 0.5931, 0.4652], ["B", 0.7074, 0.697, 0.3491], ["O", 0.6805, 0.7957, 0.8484], ["O", 0.2934, 0.824, 0.0627], ["O", 0.2984, 0.9422, 0.2388], ["La", 0.1551, 0.3702, 0.9211], ["O", 0.4986, 0.3192, 0.0601], ["N", 0.1211, 0.087, 0.4858], ["N", 0.3025, 0.5496, 0.2019], ["O", 0.8528, 0.5256, 0.124], ["B", 0.5495, 0.4366, 0.0669]]}, "structure_after_r2scan": {"lattice_angstrom": [[11.407, 0.545, 0.274], [0.545, 11.164, -0.05], [0.274, -0.05, 11.973]], "sites_fractional": [["O", 0.2117, 0.6885, 0.5406], ["La", 0.0813, 0.9157, 0.8328], ["O", 0.0267, 0.6959, 0.3925], ["O", 0.6211, 0.1354, 0.5681], ["O", 0.3575, 0.3008, 0.3276], ["N", 0.4898, 0.5292, 0.0301], ["B", 0.3702, 0.5365, 0.0671], ["B", 0.9641, 0.258, 0.8316], ["La", 0.7617, 0.2224, 0.9878], ["O", 0.0606, 0.4882, 0.4127], ["O", 0.6726, 0.7033, 0.2357], ["B", 0.0492, 0.7639, 0.1554], ["B", 0.7502, 0.4572, 0.1612], ["O", 0.0164, 0.4531, 0.0236], ["B", 0.7727, 0.9614, 0.9836], ["B", 0.3403, 0.6022, 0.2857], ["B", 0.3023, 0.6278, 0.5763], ["B", 0.2421, 0.8744, 0.1714], ["B", 0.1073, 0.0234, 0.6072], ["O", 0.4369, 0.9061, 0.6717], ["O", 0.4954, 0.8194, 0.1177], ["O", 0.3365, 0.7184, 0.3174], ["B", 0.6115, 0.4077, 0.3166], ["O", 0.5453, 0.9597, 0.5066], ["B", 0.5872, 0.2118, 0.6538], ["O", 0.1874, 0.0349, 0.9517], ["La", 0.1847, 0.8503, 0.4144], ["B", 0.6535, 0.0624, 0.2588], ["B", 0.625, 0.0099, 0.5734], ["O", 0.5215, 0.3914, 0.2441], ["N", 0.8412, 0.2675, 0.7958], ["O", 0.7981, 0.4038, 0.6287], ["La", 0.9267, 0.5426, 0.7576], ["O", 0.1277, 0.8498, 0.2064], ["B", 0.0991, 0.3337, 0.6636], ["B", 0.0858, 0.3771, 0.4659], ["O", 0.9855, 0.2188, 0.9348], ["O", 0.8874, 0.9108, 0.419], ["N", 0.4158, 0.3584, 0.8424], ["La", 0.387, 0.6053, 0.8323], ["B", 0.9288, 0.7176, 0.3242], ["B", 0.4366, 0.3181, 0.9529], ["N", 0.9043, 0.0635, 0.2723], ["O", 0.4439, 0.7866, 0.9324], ["O", 0.6301, 0.6889, 0.4292], ["N", 0.1422, 0.3755, 0.5696], ["N", 0.3913, 0.5586, 0.6159], ["O", 0.3285, 0.095, 0.8137], ["O", 0.5647, 0.1814, 0.7682], ["B", 0.2999, 0.056, 0.9226], ["La", 0.3726, 0.3483, 0.535], ["O", 0.1514, 0.2347, 0.1456], ["O", 0.9416, 0.7634, 0.2224], ["O", 0.5915, 0.6108, 0.7765], ["O", 0.1049, 0.6453, 0.1398], ["O", 0.3492, 0.2926, 0.0262], ["N", 0.0534, 0.3098, 0.7628], ["La", 0.651, 0.6789, 0.0319], ["La", 0.868, 0.821, 0.5864], ["B", 0.834, 0.1542, 0.2205], ["La", 0.3648, 0.1521, 0.1713], ["O", 0.3275, 0.1782, 0.6323], ["La", 0.0472, 0.0762, 0.1085], ["N", 0.8953, 0.9899, 0.9686], ["O", 0.8543, 0.5794, 0.9522], ["B", 0.0879, 0.1676, 0.448], ["O", 0.0162, 0.8234, 0.0477], ["O", 0.7595, 0.6696, 0.682], ["O", 0.8292, 0.6738, 0.3692], ["O", 0.1775, 0.0513, 0.696], ["O", 0.3737, 0.5082, 0.358], ["O", 0.7207, 0.4343, 0.272], ["O", 0.1318, 0.5465, 0.7944], ["La", 0.5348, 0.956, 0.8301], ["O", 0.588, 0.4019, 0.4271], ["B", 0.4114, 0.8148, 0.0416], ["B", 0.9084, 0.8758, 0.026], ["B", 0.4989, 0.3053, 0.7637], ["B", 0.9097, 0.518, 0.0334], ["N", 0.6922, 0.4331, 0.0652], ["O", 0.8862, 0.239, 0.1553], ["B", 0.6746, 0.6918, 0.7693], ["B", 0.443, 0.9166, 0.5603], ["O", 0.7177, 0.9784, 0.3216], ["B", 0.8108, 0.3269, 0.7045], ["O", 0.7114, 0.1538, 0.207], ["B", 0.2141, 0.5966, 0.1041], ["O", 0.5384, 0.0532, 0.2471], ["N", 0.5427, 0.3365, 0.6532], ["O", 0.9711, 0.6112, 0.5676], ["B", 0.8415, 0.9823, 0.3385], ["La", 0.6139, 0.5386, 0.5737], ["O", 0.7907, 0.8478, 0.0417], ["B", 0.1189, 0.6692, 0.7928], ["O", 0.6742, 0.0283, 0.9641], ["N", 0.2651, 0.5495, 0.9977], ["La", 0.0281, 0.3843, 0.2216], ["O", 0.3919, 0.04, 0.9892], ["O", 0.0339, 0.9381, 0.6356], ["La", 0.508, 0.8463, 0.3165], ["O", 0.0059, 0.7287, 0.7772], ["B", 0.4135, 0.3984, 0.3035], ["O", 0.695, 0.9465, 0.6424], ["O", 0.3647, 0.8882, 0.4838], ["O", 0.2075, 0.7406, 0.8088], ["B", 0.2811, 0.1099, 0.7081], ["N", 0.0592, 0.2754, 0.403], ["B", 0.0216, 0.5972, 0.4666], ["B", 0.7103, 0.6845, 0.34], ["O", 0.68, 0.7817, 0.8454], ["O", 0.2919, 0.8205, 0.0765], ["O", 0.2844, 0.9626, 0.2334], ["La", 0.1835, 0.3683, 0.9259], ["O", 0.5509, 0.3114, 0.9964], ["N", 0.12, 0.0662, 0.4965], ["N", 0.3099, 0.5606, 0.1776], ["O", 0.8572, 0.5102, 0.1453], ["B", 0.5735, 0.4277, 0.0391]]}, "notes_on_the_results": {"known_limit": "Against 12 measured cases on GaN and SiC, ten of this method's conduction edges were within about 0.8 eV, as often high as low. MgO's was about 3 eV too low, and that of an oxide of Al and Ti 1.5 eV too high. So a change in the barrier for electrons between insulators was no better than predicting none. "}, "run_times": ["r²SCAN and HSE06 on the channel's crystal in our DFT code (4 atoms): 11 s on 16 vCPUs (Intel Xeon).", "melt, quench and vibrations of the glass with PET-MAD, 6 runs (118 atoms): 1,949 to 2,752 s each on 4 vCPUs (AMD EPYC).", "r²SCAN relaxation of the glass in our DFT code, 6 runs (118 atoms): 294 to 1,319 s each on 16 vCPUs (AMD EPYC, Intel Xeon).", "levels of the glass in our DFT code, once with HSE06 and twice with dielectric-dependent PBE0, 6 runs (118 atoms): 218 to 695 s each on 16 vCPUs (AMD EPYC, Intel Xeon).", "melt and quench of the insulator on the channel with PET-MAD, 10 runs (304 atoms): 1,348 to 1,981 s each on 16 vCPUs (AMD EPYC).", "r²SCAN relaxation of the stack in our DFT code, 10 runs (394 atoms): 494 to 1,292 s each on 16 vCPUs (AMD EPYC, Intel Xeon)."]}